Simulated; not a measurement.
{"formula": "TiRhSi", "space_group": "Pnma", "property": "electron–phonon coupling and superconductivity", "method": {"name": "Harmonic phonons and their coupling to the electrons by linear response in r²SCAN, without spin–orbit coupling, and then the isotropic Eliashberg equations, with an assumed μ* of 0.13, the conventional value (arXiv:cond-mat/9604124), which we take at the phonons' root mean square energy", "program": "dft", "known_error": "In our tests on 39 superconductors it gave 0.3 to 5.5 times the measured transition temperature, and typically 1.3 times, on 20 its λ was typically 1.5 times the value inferred from experiment, and a few metals that hardly superconduct, or don't, got transitions of up to 12 K."}, "notes": ["The mesh of phonons stands for a supercell 11 Å wide. The electrons' smearing of 0.4 eV, with which the phonons were calculated, can hide a weak charge-density wave. For the sums over the Fermi surface, the phonons and their coupling were interpolated onto a much denser mesh.", "Spin fluctuations are left out, and if they are strong here they would lower the transition, or remove it.", "Our own script gets the gap at 0 K, which is Δ and not 2Δ, from the isotropic transition by Mitrović's fit, the coherence length from that gap, and the penetration depth from λ and the plasma energy, as means over directions for a crystal without defects."], "caution": "The crystal's structure or ground state is in some doubt; see the notes after the results.", "structure": {"cell": {"a": 6.258, "b": 3.804, "c": 7.222}, "sites": [["Ti", "4c", 0.0238, 0.25, 0.1838], ["Rh", "4c", 0.1515, 0.25, 0.5648], ["Si", "4c", 0.269, 0.25, 0.8797]], "relaxed_in": "r²SCAN", "starting_structure": "a calculated one from the Materials Project"}, "values": {"electron_phonon_coupling_lambda": 0.72, "lambda_by_the_element_that_moves": {"Ti": 0.25, "Rh": 0.33, "Si": 0.14}, "three_lowest_branches_share_of_lambda_percent": 19, "most_strongly_coupled_share_of_the_zone_that_gives_half_of_lambda_percent": 45, "superconducting_temperature_K": 6.2, "superconducting_temperature_at_other_mu_star_K": {"0.10": 8.2, "0.16": 4.4}, "superconducting_temperature_anisotropic_K": 6.7, "superconducting_temperature_by_mcmillans_formula_K": 6.6, "superconducting_temperature_by_allen_and_dynes_formula_K": 6.8, "superconducting_gap_meV": 0.96, "gap_spread_percent": 33, "london_penetration_depth_nm": 95, "coherence_length_nm": 28, "sommerfeld_coefficient_with_phonon_enhancement_mJ_per_K2_per_mol_of_formula_units": 9.9, "states_of_both_spins_at_fermi_level_per_eV_per_atom": 0.82, "plasma_energy_eV": 2.7, "root_mean_square_fermi_speed_1e6_m_per_s": 0.22, "coupling_weighted_logarithmic_mean_phonon_energy_meV": 20, "coupling_weighted_root_mean_square_phonon_energy_meV": 24, "lambda_times_mean_square_phonon_energy_meV2": 400, "phonon_energy_below_which_half_of_lambda_lies_meV": 19, "highest_phonon_energy_meV": 52}, "ground_state": {"method": "r²SCAN", "program": "dft", "energy_above_hull_meV_per_atom": 0, "magnetic_order": "none"}, "notes_on_the_results": {"notes": ["The anisotropic transition temperature is from equations that let the gap vary over the Fermi surface, and follow the density of states away from the Fermi level. At a quarter of that temperature, the middle 90% of the states at the Fermi level have gaps of 0.86 to 1.20 meV, a spread of 33% of their mean.", "With an eighth of the points on the mesh for the Fermi surface, λ comes out within 1%, and the transition within 0.1 K. The full mesh's density of states is within 3% of the converged one. The phonons' own mesh wasn't refined. At q = (0, 0, 0.5), q = (0, 0.5, 0), q = (0, 0.5, 0.5), q = (0.5, 0, 0.5), q = (0.5, 0.5, 0) and q = (0.5, 0.5, 0.5) in the reciprocal axes of the cell that is given, where a distortion would double the primitive cell, the phonons are merely interpolated, so an instability there could be missed.", "The remaining notes are on the crystal's structure and ground state.", "Learned potentials relaxed some other structures of this formula and put them higher, and DFT didn't calculate them, so one may still be lower."]}, "run_times": {"this_property": ["r²SCAN single point (12 atoms, 48 k-points): 6 s on 4 vCPUs (Intel Xeon).", "r²SCAN single point (12 atoms, 540 k-points): 10 s on 16 vCPUs (AMD EPYC).", "r²SCAN relaxation (12 atoms, 224 k-points, 2 steps): 5 s on 16 vCPUs (AMD EPYC).", "r²SCAN DFPT electron–phonon coupling with its ground state, Boltzmann resistivity and Eliashberg equations (12 atoms, 324 k-points, 12-point q-mesh, 6,144-point fine k- and q-mesh): 46 min on 60 vCPUs (Intel Xeon).", "Together these used 46 vCPU-hours."]}}